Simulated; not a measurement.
{"formula": "Sr2Au4Ga3Al", "space_group": "P-4m2", "property": "Mössbauer parameters", "of": {"nucleus": "197Au"}, "method": {"name": "r²SCAN", "program": "dft", "known_error": "Those of linear gold(I) were 11 to 38% too small, and those of square-planar gold(III) up to 1.9 mm/s off, most of all where the measured one is near zero."}, "notes": ["Spin–orbit coupling is left out, which can move the gradients at and beside Au. In our tests it moved some heavy elements' by next to nothing, and Bi's in Bi₂Se₃ by over half.", "The line was fitted to shifts from −1.47 to +2.45 mm/s, so one outside that range may be further off."], "caution": "Some of these results are doubtful; see the notes after them.", "values": {"sites": {"Au1": {"isomer_shift_mm_per_s": null, "quadrupole_splitting_mm_per_s": 0.64, "Vzz_1e21_V_per_m2": 6.0, "asymmetry": 0, "Vzz_axis": "along c"}, "Au2": {"isomer_shift_mm_per_s": null, "quadrupole_splitting_mm_per_s": 0.59, "Vzz_1e21_V_per_m2": 5.52, "asymmetry": 0, "Vzz_axis": "along c"}, "Au3": {"isomer_shift_mm_per_s": null, "quadrupole_splitting_mm_per_s": 0.23, "Vzz_1e21_V_per_m2": 2.14, "asymmetry": 0.01, "Vzz_axis": "along c (towards a neighbouring Ga)"}}}, "structure": {"cell": {"a": 4.493, "c": 10.564}, "sites": [["Sr", "2g", 0, 0.5, 0.2473], ["Au", "1a", 0, 0, 0], ["Au", "1b", 0.5, 0.5, 0], ["Au", "2g", 0, 0.5, 0.6272], ["Ga", "1c", 0.5, 0.5, 0.5], ["Ga", "2g", 0, 0.5, 0.8733], ["Al", "1d", 0, 0, 0.5]], "relaxed_in": "r²SCAN", "starting_structure": "a calculated one from the Alexandria database"}, "ground_state": {"method": "r²SCAN", "program": "dft", "energy_above_hull_meV_per_atom": 4, "magnetic_order": "none"}, "notes_on_the_results": {"notes": ["The parameters are for atoms at rest. Velocities are for the γ ray of 77.3 keV. The splitting has the sign of eQVzz, for the ground level's tabulated quadrupole moment Q of +547 mb (Stone, IAEA, INDC(NDS)-0833, 2021). A site's number counts its element's sites in the structure's order.", "At Au1 the isomer shift comes out as +3.77 mm/s.", "At Au2 the isomer shift comes out as +3.79 mm/s.", "At Au3 the isomer shift comes out as +5.02 mm/s.", "At Au3, a coarser mesh of k-points changes the quadrupole splitting by 0.05 mm/s.", "By Löwdin's projections in the DFT code, Au1's d orbitals hold 9.61 electrons, and dxy + dx²−y² − (dxz + dyz)/2 − dz² is 0.00, with z along the axis of Vzz; Au2's d orbitals hold 9.60 electrons, and dxy + dx²−y² − (dxz + dyz)/2 − dz² is 0.00, with z along the axis of Vzz; Au3's d orbitals hold 9.56 electrons, and dxy + dx²−y² − (dxz + dyz)/2 − dz² is −0.02, with z along the axis of Vzz. These counts move charge from anions to cations, so they compare only between sites with like neighbours, and to about 0.03 electron. A positive imbalance makes Vzz more positive, but uneven p orbitals, which aren't counted, often outweigh it.", "The isomer shift is against a source in Pt, from the density at the nucleus by a straight line that is fitted to the measured shifts of 12 sites. It misses those by nearly a fifth of their range, so the shift isn't given as a value."]}, "run_times": {"this_property": ["r²SCAN single point with electric field gradients (10 atoms, 1,960 k-points): 4.4 min on 4 vCPUs (Intel Xeon).", "r²SCAN single point with electric field gradients on a coarser k-mesh as a check (10 atoms, 864 k-points): 52 s on 4 vCPUs (Intel Xeon).", "r²SCAN single point (10 atoms, 432 k-points): 46 s on 4 vCPUs (AMD EPYC).", "Together these used 24 vCPU-minutes."]}}